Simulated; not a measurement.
{"material": "amorphous SiO₂/largely crystalline HfO₂ with an oxide layer of 50% La and 50% Nb, at 10.9×10¹⁴ cations/cm²", "family": "thinner and thicker dipole layers between amorphous silica and largely crystalline hafnia", "design": {"dopant": "La", "codopant": "Nb", "share": 50, "cations": 12}, "added_cations_1e14_per_cm2": {"La": 5.44, "Nb": 5.44}, "method": "Learned potentials made this structure. NEP89 quenched the two films, and PET-MAD relaxed them, and then, with every mass set to 25 u, melted the middle of the stack at 5000 K, held it at 3200 K for 4.5 ps, cooled it to 1400 K in 9 ps and then to 100 K, and relaxed it. r²SCAN at 500 eV (PAW, Γ point, dipole correction) then relaxed it for up to 12 steps, towards 0.12 eV/Å. Atoms tagged 0 stayed where the potentials put them, and those tagged 2 moved as one body. The undoped stacks' and crystalline oxides' values were calculated beforehand in the DFT code, with the same PAW files. A threshold shift is the vacuum step of a blank, which is the same stack with a layer of HfO₂, less this stack's. The blank's layer has as many cations as this one. What HSE06 adds to the blank is taken from a blank with eight. No cell was tested for whether bonds still join the silica to the hafnia.", "check_against_measurements": "At this dose the method failed its check. With La, Al and Y, mean shifts from the blank were 0.37 V off, where predicting no shift gives 0.29, though the three came out in the measured order. From the stack with no layer, which wasn't the check's zero, they were 0.20 V off. The measured values were interpolated or scaled from other doses, and the other elements and quantities are unchecked at this one. Measured with La alone, in other stacks: −55 mV for each 10¹⁴/cm² (Suarez-Segovia et al., IEEE Electron Device Letters), and −0.35 V from a cap of unknown dose (Sato et al., VLSI Symposium 2008). No measured shift was compared for Nb.", "limits": "There is no silicon channel, gate metal or fixed charge, and the layer was put at the interface by hand. The potentials have no explicit long-range electrostatics. PET-MAD's energies favour large dipoles more than r²SCAN's do, so it probably exaggerates differences between layers. The slab's free faces can set its gap. The melt's height is fixed by an assumed volume for each oxide, which the added thickness mostly repeats.", "note": "This is one small glass. Its step scatters from glass to glass by 0.6 to 1.2 V, depending on the layer, so only the mean of many is a prediction. A state's shares are as the DFT code divides it among the atoms, and another division would give other shares.", "zero_of_the_shifts": "The blank only adds HfO₂ to HfO₂, which should shift nothing, yet its vacuum step lies 0.41 ± 0.05 V from that of the stack with no layer, for an unknown cause. So the zero of these shifts is unsure by about that much, and those from the blank were mostly more negative than the measured ones.", "threshold_shift_of_all_cells_V": {"mean": -0.447, "standard_error": 0.075, "cells": 128, "mean_from_the_stack_with_no_layer": -0.037}, "r2SCAN": {"vacuum_step_hafnia_less_silica_eV": -0.064, "slab_gap_eV": 3.084, "highest_filled_state_shares": {"Si": 0.0, "O": 0.95, "Hf": 0.05, "Nb": 0.0, "La": 0.0}, "lowest_empty_state_shares": {"Si": 0.01, "O": 0.3, "Hf": 0.0, "Nb": 0.64, "La": 0.05}, "threshold_shift_V": -1.789, "largest_force_left_eV_per_angstrom": 0.117, "dopants": {"La": {"effective_coordination_number": 5.13, "oxygen_bond_angstrom": 2.445, "share_of_its_oxygens_on_Si": 0.17, "share_of_its_oxygens_on_Hf": 0.6}, "Nb": {"effective_coordination_number": 4.64, "oxygen_bond_angstrom": 1.929, "share_of_its_oxygens_on_Si": 0.38, "share_of_its_oxygens_on_Hf": 0.27}}, "Si_O_Si_bridges": 43, "oxygens_on_one_Si": 11, "O_O_bonds": 0}, "structure_from_the_learned_potentials": {"cell_angstrom": [10.5, 10.5, 31.0], "elements": "Si O O O O O O Si O Si O O Si O Si Si O O O O O O O Si O Si Si Si O Si O O Si O Si O O O Si Si O O O O O O Si Si O O O O O O Si Si O O O O O Si Si O O O O Si O Si O Si Hf O O Hf O O Hf Hf Hf O O Hf O O Hf O O O O O O Hf Hf O O Hf O O O O O O O O Hf O O Hf O O Hf Hf O O Hf O O O O O O Hf O Hf O O O Hf O O O Hf Hf Hf Hf O O O O O Hf Hf O O Nb O Nb La O O O O Nb Nb O O O Nb O O La O La O La O O La O O O O O Nb O O O La", "tags": "111010101010111010011001010101100011111010010110000111001101001101000001211112221112221121212212111211121112221221221211222121111212212121212222111111111111111111111111111111111111", "positions_angstrom": [[7.3, 3.855, 11.613], [4.424, 9.49, 9.868], [8.301, 4.542, 12.679], [4.388, 4.452, 6.052], [2.531, 7.434, 11.213], [7.135, 4.186, 5.985], [2.467, 10.199, 11.306], [8.097, 5.47, 6.36], [6.973, 2.357, 12.112], [2.338, 1.19, 5.796], [6.443, 1.233, 9.792], [5.652, 2.505, 7.429], [5.414, 8.245, 9.531], [7.648, 6.359, 10.071], [2.506, 5.932, 11.772], [0.326, 8.301, 8.421], [8.425, 8.181, 11.88], [5.387, 7.601, 8.03], [7.51, 8.94, 6.963], [4.992, 7.364, 16.924], [3.886, 5.806, 12.593], [2.685, 3.723, 7.764], [7.8, 0.941, 7.554], [1.164, 3.566, 10.975], [9.202, 10.196, 5.408], [6.263, 1.102, 11.399], [0.176, 9.542, 5.739], [9.921, 5.054, 12.747], [9.549, 5.746, 5.66], [3.721, 0.337, 10.495], [9.507, 8.16, 9.376], [5.148, 8.707, 5.768], [6.307, 1.23, 8.201], [0.181, 9.492, 7.353], [1.746, 8.801, 10.934], [5.896, 4.655, 11.59], [6.875, 10.317, 12.152], [5.075, 7.038, 10.575], [7.402, 5.076, 9.088], [5.132, 10.328, 6.024], [9.594, 6.44, 13.65], [1.743, 5.409, 5.824], [5.978, 4.854, 8.266], [10.305, 4.436, 11.261], [0.517, 6.892, 7.631], [3.368, 1.526, 9.446], [5.308, 6.112, 11.886], [0.481, 6.482, 6.057], [0.49, 7.967, 5.271], [2.345, 2.781, 5.339], [3.814, 0.568, 5.479], [6.925, 8.781, 9.83], [1.538, 8.767, 9.344], [1.41, 2.644, 12.302], [2.765, 4.144, 6.194], [6.256, 7.944, 6.699], [7.739, 3.812, 10.049], [6.246, 6.886, 12.939], [8.501, 5.274, 7.936], [4.661, 1.03, 11.626], [6.557, 0.323, 5.361], [7.849, 10.387, 6.292], [3.946, 6.132, 16.807], [10.043, 10.126, 14.132], [1.267, 0.123, 5.167], [1.096, 2.72, 9.587], [5.297, 0.058, 7.65], [2.272, 2.344, 8.51], [1.971, 1.234, 7.38], [5.749, 4.013, 6.875], [7.004, 6.656, 6.08], [8.208, 7.884, 10.288], [10.051, 2.169, 25.398], [4.524, 2.753, 21.277], [2.418, 8.409, 19.801], [6.924, 5.555, 21.267], [4.907, 5.248, 20.652], [3.653, 3.918, 25.825], [2.21, 7.417, 24.303], [4.801, 5.666, 25.391], [4.976, 3.542, 19.277], [6.928, 4.422, 19.419], [2.781, 1.239, 14.604], [10.049, 5.669, 25.407], [6.051, 5.667, 23.806], [6.093, 0.416, 25.772], [9.566, 9.407, 18.605], [4.823, 7.775, 21.448], [8.901, 7.42, 25.833], [5.192, 10.429, 21.66], [8.904, 0.425, 25.833], [2.169, 0.388, 22.135], [8.902, 3.917, 25.828], [4.8, 9.164, 25.396], [6.257, 1.857, 21.687], [0.8, 9.162, 23.821], [1.068, 7.914, 14.457], [3.485, 6.026, 21.783], [9.979, 7.269, 18.979], [0.844, 3.92, 25.771], [9.379, 0.741, 17.76], [2.442, 7.663, 22.297], [2.299, 4.101, 22.149], [3.328, 9.165, 24.009], [7.407, 7.365, 22.198], [3.059, 6.526, 15.446], [6.707, 7.736, 17.907], [8.58, 2.17, 24.009], [0.844, 0.419, 25.771], [7.466, 7.419, 24.299], [6.207, 1.784, 19.643], [3.653, 7.417, 25.824], [10.052, 9.168, 25.408], [0.402, 4.61, 21.073], [8.579, 9.171, 24.022], [3.325, 5.667, 24.008], [5.295, 0.429, 18.291], [0.807, 2.168, 23.816], [7.129, 3.704, 22.138], [7.641, 0.39, 22.164], [0.799, 5.672, 23.819], [3.332, 2.166, 24.014], [6.094, 3.924, 25.771], [2.604, 2.267, 21.098], [3.653, 0.415, 25.827], [3.476, 9.31, 21.462], [0.589, 0.022, 19.686], [7.779, 6.204, 17.142], [7.23, 6.95, 19.66], [7.467, 0.42, 24.305], [9.014, 5.223, 20.948], [8.578, 5.67, 24.018], [6.093, 7.413, 25.767], [6.712, 9.006, 21.232], [7.464, 3.92, 24.299], [8.676, 5.366, 18.779], [4.8, 2.167, 25.404], [4.69, 4.72, 16.996], [6.054, 2.173, 23.821], [7.071, 2.811, 15.251], [0.843, 7.419, 25.781], [6.054, 9.163, 23.814], [2.215, 3.917, 24.299], [2.216, 0.416, 24.3], [1.857, 6.022, 20.568], [3.394, 0.395, 19.831], [9.95, 8.499, 13.416], [7.968, 8.759, 14.432], [2.165, 10.168, 18.489], [4.859, 2.649, 15.607], [2.832, 3.258, 19.438], [0.46, 2.624, 20.822], [4.56, 2.257, 17.766], [5.048, 9.181, 14.024], [1.363, 7.0, 18.94], [6.633, 8.738, 13.208], [0.226, 5.781, 16.262], [3.757, 9.762, 17.405], [0.288, 4.887, 19.085], [1.269, 5.898, 14.855], [2.332, 4.005, 14.988], [1.051, 8.727, 17.693], [8.311, 0.66, 15.775], [8.115, 8.983, 17.298], [8.378, 4.656, 15.464], [6.088, 0.495, 16.514], [0.341, 2.62, 18.07], [2.349, 4.693, 10.741], [10.457, 4.209, 14.058], [3.075, 9.304, 15.222], [0.415, 8.773, 11.822], [8.68, 9.44, 20.386], [8.958, 3.813, 17.523], [1.262, 5.787, 12.782], [2.714, 6.229, 17.902], [1.415, 2.508, 14.291], [1.819, 1.012, 17.343], [0.07, 2.089, 15.458], [6.064, 9.282, 19.253], [10.131, 0.183, 21.818]]}, "structure_after_r2SCAN": {"cell_angstrom": [10.5, 10.5, 31.0], "elements": "Si O O O O O O Si O Si O O Si O Si Si O O O O O O O Si O Si Si Si O Si O O Si O Si O O O Si Si O O O O O O Si Si O O O O O O Si Si O O O O O Si Si O O O O Si O Si O Si Hf O O Hf O O Hf Hf Hf O O Hf O O Hf O O O O O O Hf Hf O O Hf O O O O O O O O Hf O O Hf O O Hf Hf O O Hf O O O O O O Hf O Hf O O O Hf O O O Hf Hf Hf Hf O O O O O Hf Hf O O Nb O Nb La O O O O Nb Nb O O O Nb O O La O La O La O O La O O O O O Nb O O O La", "tags": "111010101010111010011001010101100011111010010110000111001101001101000001211112221112221121212212111211121112221221221211222121111212212121212222111111111111111111111111111111111111", "positions_angstrom": [[7.239, 3.842, 11.56], [4.416, 9.504, 9.842], [8.214, 4.601, 12.588], [4.388, 4.452, 6.052], [2.539, 7.458, 11.237], [7.135, 4.186, 5.985], [2.457, 10.205, 11.285], [8.097, 5.47, 6.36], [6.971, 2.346, 12.088], [2.338, 1.19, 5.796], [6.442, 1.223, 9.785], [5.652, 2.505, 7.429], [5.406, 8.258, 9.529], [7.621, 6.367, 10.039], [2.46, 5.941, 11.765], [0.326, 8.301, 8.421], [8.368, 8.173, 11.829], [5.387, 7.601, 8.03], [7.51, 8.94, 6.963], [4.56, 7.717, 16.74], [3.846, 5.764, 12.569], [2.685, 3.723, 7.764], [7.8, 0.941, 7.554], [1.091, 3.594, 10.944], [9.202, 10.196, 5.408], [6.263, 1.078, 11.393], [0.176, 9.542, 5.739], [9.828, 5.098, 12.665], [9.549, 5.746, 5.66], [3.712, 0.341, 10.484], [9.49, 8.156, 9.341], [5.148, 8.707, 5.768], [6.307, 1.23, 8.201], [0.181, 9.492, 7.353], [1.724, 8.806, 10.931], [5.825, 4.625, 11.493], [6.878, 10.305, 12.139], [5.09, 7.089, 10.62], [7.397, 5.078, 9.079], [5.132, 10.328, 6.024], [9.536, 6.49, 13.557], [1.743, 5.409, 5.824], [5.978, 4.854, 8.266], [10.238, 4.494, 11.183], [0.517, 6.892, 7.631], [3.372, 1.539, 9.44], [5.276, 6.082, 11.884], [0.481, 6.482, 6.057], [0.49, 7.967, 5.271], [2.345, 2.781, 5.339], [3.814, 0.568, 5.479], [6.919, 8.802, 9.774], [1.548, 8.744, 9.333], [1.267, 2.684, 12.282], [2.765, 4.144, 6.194], [6.256, 7.944, 6.699], [7.721, 3.795, 10.011], [6.23, 6.769, 12.982], [8.501, 5.274, 7.936], [4.658, 1.026, 11.613], [6.557, 0.323, 5.361], [7.849, 10.387, 6.292], [3.556, 6.436, 16.808], [9.814, 10.274, 13.945], [1.267, 0.123, 5.167], [1.076, 2.722, 9.562], [5.297, 0.058, 7.65], [2.272, 2.344, 8.51], [1.971, 1.234, 7.38], [5.749, 4.013, 6.875], [7.004, 6.656, 6.08], [8.186, 7.893, 10.245], [9.517, 2.524, 25.253], [4.019, 3.122, 21.131], [1.785, 8.812, 19.722], [6.461, 5.906, 21.126], [4.444, 5.61, 20.513], [3.119, 4.273, 25.68], [1.676, 7.772, 24.158], [4.267, 6.021, 25.246], [4.525, 3.941, 19.109], [6.484, 4.719, 19.297], [2.534, 1.282, 14.598], [9.515, 6.023, 25.262], [5.517, 6.022, 23.661], [5.559, 0.771, 25.627], [9.088, 9.798, 18.482], [4.301, 8.152, 21.258], [8.367, 7.774, 25.688], [4.675, 10.798, 21.522], [8.37, 0.78, 25.688], [1.641, 0.749, 21.985], [8.368, 4.272, 25.683], [4.266, 9.519, 25.252], [5.738, 2.23, 21.545], [0.266, 9.517, 23.676], [0.935, 8.033, 14.434], [3.014, 6.382, 21.649], [9.468, 7.642, 18.842], [0.31, 4.275, 25.626], [8.828, 1.117, 17.608], [1.949, 7.994, 22.16], [1.804, 4.463, 22.01], [2.794, 9.52, 23.864], [6.878, 7.733, 22.045], [2.842, 6.484, 15.326], [6.28, 8.082, 17.768], [8.046, 2.524, 23.864], [0.31, 0.773, 25.626], [6.932, 7.774, 24.154], [5.734, 2.127, 19.512], [3.119, 7.771, 25.679], [9.518, 9.523, 25.263], [-0.076, 4.995, 20.959], [8.045, 9.526, 23.877], [2.791, 6.022, 23.863], [4.792, 0.767, 18.215], [0.273, 2.522, 23.671], [6.63, 4.058, 22.004], [7.119, 0.76, 22.021], [0.265, 6.026, 23.674], [2.798, 2.52, 23.87], [5.56, 4.278, 25.626], [2.125, 2.626, 20.948], [3.119, 0.77, 25.682], [2.95, 9.67, 21.342], [0.08, 0.513, 19.498], [7.346, 6.551, 16.967], [6.772, 7.244, 19.475], [6.933, 0.774, 24.16], [8.533, 5.59, 20.824], [8.044, 6.025, 23.873], [5.559, 7.768, 25.622], [6.205, 9.399, 21.116], [6.93, 4.275, 24.154], [8.195, 5.704, 18.635], [4.266, 2.522, 25.259], [4.296, 5.087, 17.256], [5.52, 2.528, 23.676], [6.68, 3.139, 15.117], [0.309, 7.774, 25.636], [5.52, 9.518, 23.669], [1.681, 4.271, 24.154], [1.682, 0.77, 24.155], [1.412, 6.368, 20.407], [2.925, 0.717, 19.687], [9.897, 8.605, 13.386], [7.915, 8.683, 14.404], [1.658, 10.533, 18.328], [4.455, 2.889, 15.523], [2.275, 3.586, 19.288], [-0.068, 3.009, 20.717], [4.064, 2.57, 17.664], [5.058, 9.152, 13.925], [0.847, 7.373, 18.828], [6.636, 8.663, 13.144], [-0.057, 5.952, 16.182], [3.277, 10.04, 17.33], [-0.198, 5.271, 18.973], [1.02, 5.935, 14.797], [2.043, 4.004, 15.034], [0.507, 9.124, 17.567], [7.867, 0.958, 15.622], [7.657, 9.341, 17.154], [8.013, 4.996, 15.309], [5.547, 0.79, 16.377], [-0.133, 2.938, 18.051], [2.29, 4.712, 10.72], [10.302, 4.281, 14.006], [3.081, 9.398, 15.152], [0.369, 8.8, 11.762], [8.202, 9.822, 20.257], [8.522, 4.169, 17.356], [1.189, 5.83, 12.734], [2.281, 6.761, 17.777], [1.13, 2.52, 14.277], [1.408, 1.443, 17.253], [-0.327, 2.123, 15.281], [5.618, 9.617, 19.116], [9.616, 0.658, 21.669]]}, "run_times": ["melt and quench of 2 cells with the learned potential PET-MAD, 64 runs (180 atoms): 2,250 to 5,180 s each on 4 vCPUs (AMD EPYC, Intel Xeon).", "r²SCAN relaxation, 128 runs (180 atoms): 137 to 967 s each on 16 vCPUs (AMD EPYC, Intel Xeon).", "HSE06 single point, 4 runs (180 atoms): 591 to 1,078 s each on 16 vCPUs (AMD EPYC, Intel Xeon)."]}